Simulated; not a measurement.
{"formula": "Ti2VAuC", "space_group": "P4/mmm", "property": "orbital make-up of the electronic states", "method": {"name": "r²SCAN, with Löwdin's projections of the states", "program": "our DFT code", "known_error": "In our tests on 61 crystals, our DFT code and VASP agreed within 0.05 eV on a centre and 1 point on a share nine times in ten, but another choice of orbitals often changes a share by 10 to 60% of itself, and typically moves a centre by 0.1 eV, or by 0.3 for an early metal's d and 0.7 for a metal's p."}, "notes": ["Our DFT code projects the states on free atoms' orbitals, made orthogonal by Löwdin's method, and our own script averages over energy, so counts and shares are approximate.", "A shell's centre is the mean energy of the middle 80% of its filled states, over all its element's atoms, and its marks are the means around their 10% and 90% points. Its count includes its share of the bonds, so a formally empty shell has one too.", "Energies are from the Fermi level, and states are counted down to −12 eV, or −17 for Ti 3d, V 3d and C 2p. A shell may have gaps between its marks, so its centre is a mean and needn't be a level. Weight in a distant band can pull a mark far out, and the centre too.", "Densities of states are of both spins, and are converged to about 5%, except beside narrow peaks and in dips. Those at the Fermi level are averaged over about 0.1 eV, so beside a steep edge they take in its tail.", "The rest of the states lies in shells that aren't named, such as most elements' outer s, or in no orbital, as between the atoms. Most metals' empty p shells aren't projected on, so their neighbours' counts and shares take in part of that weight.", "These states are calculated without spin–orbit coupling, which would split Au 5d.", "The remaining notes are on the crystal's structure and ground state.", "r²SCAN can give a metal moments that are too large, or that the real one lacks, and can choose the wrong order."], "structure": {"cell": {"a": 4.186, "c": 3.986}, "sites": [["Ti", "2e", 0, 0.5, 0.5], ["V", "1a", 0, 0, 0], ["Au", "1c", 0.5, 0.5, 0], ["C", "1b", 0, 0, 0.5]], "relaxed_in": "r²SCAN", "starting_structure": "a calculated one from the Alexandria database"}, "values": {"filled_shells": {"Ti 3d": {"electrons_per_atom": 2.8, "centre_eV": -2.22, "lower_mark_eV": -5.9, "upper_mark_eV": -0.5}, "V 3d": {"electrons_per_atom": 3.8, "centre_eV": -1.88, "lower_mark_eV": -5.2, "upper_mark_eV": -0.5}, "Au 5d": {"electrons_per_atom": 9.5, "centre_eV": -5.06, "lower_mark_eV": -5.6, "upper_mark_eV": -4.0}, "C 2p": {"electrons_per_atom": 3.5, "centre_eV": -3.78, "lower_mark_eV": -5.8, "upper_mark_eV": -2.2}}, "states_at_the_fermi_level_per_eV_per_atom": 0.47, "mean_states_per_eV_per_atom_in_ranges_from_the_fermi_level": {"−1.5 to 0 eV": 0.86, "−0.3 to 0 eV": 0.44, "0 to 0.3 eV": 0.41, "0 to 1.5 eV": 0.83}, "shares_at_the_fermi_level_percent": {"Ti 3d": 54, "V 3d": 33, "Au 5d": 5, "C 2p": 2, "the rest": 5}, "states_at_the_fermi_level_per_eV_per_atom_of_its_element": {"Ti 3d": 0.63, "V 3d": 0.77, "Au 5d": 0.12, "C 2p": 0.055}}, "ground_state": {"method": "r²SCAN", "program": "our DFT code", "energy_above_hull_meV_per_atom": 0, "magnetic_order": "antiferromagnetic"}, "notes_on_the_results": {"notes": ["Within 1.5 eV of the Fermi level the density of states, per eV and atom and averaged over about 0.1 eV, is highest (1.53) at −1.05 eV. It stays above half of that from −1.28 to −0.53 eV. Within 1.5 eV of the Fermi level it is lowest (0.34) at −0.30 eV."]}, "run_times": {"this_property": ["Our DFT code, r²SCAN single point with density of states (10 atoms, 324 k-points, 2,304-point k-mesh for the density of states, spin-polarised): 44 s on 16 vCPUs (AMD EPYC)."]}}